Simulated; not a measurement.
{"formula": "SrMg3TiN4", "space_group": "I4_1/a", "property": "point defect", "of": {"defect": "interstitial H"}, "method": {"name": "r²SCAN supercell at one k-point, searched from several starting structures in PBEsol, corrected for its size, and set against HSE06's band edges", "program": "VASP 6.6.1, with our DFT code for the band edges and the permittivity, and pydefect 0.10.1 for the correction", "known_error": "Hydrogen's levels were 0.07 eV from measured ones on average in eight semiconductors, though in wide gaps it came out deep where a shallow state is also seen; formation energies were 0.5 eV off for Schottky and Frenkel pairs, nearly all in halides, and a like calculation of neutral oxygen vacancies was 0.8 eV off."}, "notes": ["Charges from +1 to −1 were calculated, in a supercell of 72 atoms whose images lie 10.8 Å apart. There, at one mean-value k-point, away from Γ, VASP relaxed eleven defect structures with PBEsol, and then, with r²SCAN, the best at each charge that the defect held. A relaxation stops, often at its first step in the second functional, once it is predicted to gain under 4 meV more in the first or 8 meV in the second, and that gain is counted. One that runs out of steps may have up to 50 meV left. The size correction (after Kumagai and Oba) uses a static permittivity of 15 to 22 by axis.", "Only its likeliest places were calculated, so a lower one may have been missed. Only the nearest neighbours are listed, so longer bonds may be left out. HSE06 often makes so wide a gap too narrow, by a few tenths of an eV or, in the widest, by over 2 eV, so levels may lie further from one edge or both than is given, and one just inside the true gap may be missed. The edges' error also passes into the formation energies of charged states, and of those with a shallow or localised carrier.", "The remaining notes are on the crystal's structure and ground state.", "The gap in r²SCAN is typically 20 to 30% too narrow, by our tests."], "caution": "Some of these results are doubtful; see the notes after them.", "structure": {"origin_choice": 2, "cell": {"a": 11.845, "c": 13.731}, "sites": [["Sr", "16f", 0.2446, 0.0042, 0.3155], ["Mg", "16f", 0.0158, 0.4021, 0.8177], ["Mg", "16f", 0.023, 0.4083, 0.5596], ["Mg", "16f", 0.0237, 0.4078, 0.0626], ["Ti", "16f", 0.0273, 0.4205, 0.31], ["N", "16f", 0.0631, 0.0862, 0.4276], ["N", "16f", 0.0657, 0.0787, 0.1943], ["N", "16f", 0.0758, 0.0759, 0.6864], ["N", "16f", 0.0848, 0.0837, 0.9422]], "relaxed_in": "r²SCAN", "starting_structure": "a guess, made by putting other elements into another crystal's structure, and relaxing or resizing it with learned potentials"}, "values": {"host_band_gap_eV": 3.59, "stable_charges": [1, -1], "transition_levels": [{"charges": "+1/-1", "above_valence_band_eV": 2.28, "below_conduction_band_eV": 1.31}], "formation_energy_with_fermi_level_at_valence_band_top_eV": {"+1": -0.81, "-1": 3.75}, "formation_energy_with_fermi_level_in_mid_gap_eV": 0.98, "growth_for_these_energies": {"favours_the_defect": "most", "chemical_potentials_from_elements_at_0_K_eV": {"H": -0.71}, "in_equilibrium_with": ["H₂ gas at 1000 K and 1 bar"]}}, "ground_state": {"method": "r²SCAN", "program": "our DFT code", "energy_above_hull_meV_per_atom": 0, "magnetic_order": "none"}, "notes_on_the_results": {"notes": ["Aligned by the mean electrostatic potential, HSE06's valence-band top lies 0.51 eV below r²SCAN's, and its conduction-band bottom 0.03 eV above r²SCAN's, whose gap is 3.06 eV with the supercell's settings. Unless it is said below, a deep level stays put while those edges move, so its depth changes by that edge's shift.", "The level (+1/−1) takes more than one electron at once (negative U), and there the charge 0 lies 0.59 eV higher with its electron self-trapped (and its self-interaction taken out).", "At a charge of +1, it has 1 N at 1.03 Å. At a charge of −1, it has 2 Ti at 1.97 Å.", "These further numbers aren't settled. The distortion that traps the electron costs 0.75 eV, so that its light would peak at 2.13 eV.", "With the Fermi level at the valence-band top, the formation energy is 2.06 eV at a charge of 0. By these runs that charge is never stable.", "H₂ is taken as no richer than at 1000 K and 1 bar, and all else is at 0 K. With the Fermi level less than 0.81 eV above the valence-band top its energy is below zero, so it would form until it had pushed the Fermi level back."]}, "run_times": {"this_property": ["Our DFT code, r²SCAN single point (72 atoms, 16 k-points): 14 s on 16 vCPUs (Intel Xeon).", "Our DFT code, HSE06 single point with band energies (72 atoms, 2×2×2 k-mesh, bands at 2 k-points): 4.5 min on 32 vCPUs (Intel Xeon).", "Our DFT code, r²SCAN single point with band energies (72 atoms, 3×3×3 k-mesh, bands at 4 k-points): 13 s on 16 vCPUs (AMD EPYC).", "Our DFT code, r²SCAN DFPT Γ-point phonons, permittivity and Born charges with their ground state (72 atoms, 16 k-points, further k-points of its own for the field's response): 10 min on 16 vCPUs (Intel Xeon).", "pydefect, finite-size charge corrections, 17 runs: 2 to 3 s each on 4 vCPUs (Intel Xeon), summing to 35 s.", "Its runs, timed or not, include those on the perfect crystal, and any on an element, but not those behind its hull of competing phases."]}}